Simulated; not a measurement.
{"material": "amorphous Zr₉₁La₉ oxide", "family": "optical oxide films and glasses", "design": {"base": "Zr", "second": "La", "second_percent": 9, "third": null, "third_percent": 0, "fourth": null, "fourth_percent": 0}, "nominal_atomic_percent": {"La": 3.05, "O": 66.16, "Zr": 30.8}, "method": "One cell of this glass, which learned potentials quenched from the melt and DFT then relaxed. One cell's values scatter about the glass's. Springs kept the hot anions from pairing. So fast a quench leaves more disorder than a real glass has, and the composition may really crystallise or unmix. VASP then calculated the cells in r²SCAN+rVV10 at one k-point, without spin. A cell counts as relaxed if no force is over 0.15 eV/Å. A learned potential proposes how the ions follow a strain or a field, and directions in which it slides are pinned. That can leave one cell's modulus a fifth too high. The moduli are Voigt's averages, an upper bound. Neighbours are counted within 1.32 times the cation's usual distance to its three nearest anions, and their means are over the cations. The mean bond length averages each kind of bond's median. The formation energy is from the elements' crystals and molecules, whose runs had their own cutoff and k-meshes, with no correction. The electrons' responses are plain r²SCAN's. The spectrum is of independent electrons on a finer mesh, with the empty bands raised by HSE06's shift. Tauc's line is fitted where α is 30,000 to 200,000 per cm, and no gap is given where it ends well below the cells' lowest transitions. The index is at 633 nm, from ε∞ in a finite field, with that spectrum's dispersion.", "check_against_measurements": {"summary": "Against measurements on dense films and bulk glasses of oxides and oxynitrides, this method's mean error, and its root-mean-square error in a change, were: density 1% low and 5% (45 cases); Young's modulus 18% low and 21% (29 cases); index 1% high and 3% (34 cases); dielectric constant κ 3% low and 37% (76 cases); Tauc gap 13% low and 23% (31 cases, and 1 with no value). Over amorphous materials of all sorts, they were 1% high and 2% for 50 bond lengths, and 1% high and 13% for 53 coordination numbers. No formation energy or thermal conductivity was compared.", "properties": {"density": {"bar": "met", "least_change_taken_as_resolved": "12%"}, "Young's modulus": {"bar": "missed, with an error in a change of 21% (23% among films), against a bar of 11% and 64% for predicting no change", "least_change_taken_as_resolved": "26%"}, "refractive index": {"bar": "missed, with an error in a change of 4.1% among films, against a bar of 3.5% and 19% for predicting no change", "least_change_taken_as_resolved": "7%"}, "dielectric constant κ": {"bar": "missed, with an error in a change of 37% (45% among films), against a bar of 15% and 90% for predicting no change", "least_change_taken_as_resolved": "57%"}, "Tauc gap": {"bar": "missed, with an error in a change of 23%, against a bar of 9% and 39% for predicting no change", "least_change_taken_as_resolved": "26%"}, "mean bond length": {"bar": "missed, with an error in a change of 2.7% among films, against a bar of 2% and 22% for predicting no change", "least_change_taken_as_resolved": "4%"}, "mean coordination number": {"bar": "missed, with an error in a change of 13% (15% among films), against a bar of 10% and 69% for predicting no change", "least_change_taken_as_resolved": "17%"}}}, "known_limit": "In the comparison with measurements, five of nine films with much La or Zr had a calculated κ of 1.6 to 1.8 times the measured one, though two of LaLuO₃ had a third too little. So a rise in κ that comes from adding either may not be real.", "atoms_in_the_cell": {"La": 2, "O": 65, "Zr": 31}, "density_g_per_cm3": 5.592, "youngs_modulus_gpa": 139.186, "mean_coordination": 6.697, "mean_bond_length_angstrom": 2.174, "formation_energy_ev_per_atom": -3.678, "bulk_modulus_gpa": 144.503, "shear_modulus_gpa": 51.956, "failures": [], "structure_from_the_learned_potential": {"cubic_cell_side_angstrom": 10.735, "positions_angstrom": {"La": [[8.296, 3.462, 8.007], [9.725, 0.522, 5.838]], "O": [[4.283, 10.006, 7.269], [10.47, 7.802, 2.349], [3.692, 7.4, 7.407], [7.823, 9.511, 10.431], [4.883, 3.725, 0.208], [3.013, 9.055, 1.994], [10.27, 4.66, 7.12], [1.609, 9.41, 7.651], [5.579, 2.586, 2.772], [3.3, 5.023, 8.606], [4.648, 1.242, 0.486], [1.254, 6.504, 8.095], [9.425, 5.987, 0.717], [1.069, 3.812, 5.244], [2.215, 8.65, 10.18], [7.944, 7.644, 3.104], [0.578, 9.202, 4.69], [3.617, 1.097, 5.295], [1.965, 0.509, 9.515], [8.552, 6.253, 5.311], [7.645, 1.034, 7.274], [5.753, 9.276, 2.219], [5.882, 10.001, 5.188], [1.89, 2.749, 8.175], [10.683, 2.483, 1.066], [1.298, 0.736, 5.981], [9.622, 9.673, 8.048], [5.829, 4.088, 8.287], [7.387, 1.816, 9.805], [2.805, 0.949, 2.363], [2.629, 5.921, 5.694], [8.412, 9.087, 5.253], [3.684, 3.733, 6.578], [0.252, 0.795, 3.566], [4.449, 1.551, 8.078], [2.534, 6.718, 2.685], [10.335, 8.093, 10.386], [8.785, 2.933, 5.498], [10.045, 0.47, 10.273], [5.645, 4.703, 5.16], [6.917, 9.293, 7.928], [5.768, 5.868, 2.299], [0.413, 6.409, 4.76], [0.92, 10.064, 1.039], [9.931, 1.795, 8.194], [5.238, 7.492, 4.205], [2.426, 2.921, 10.698], [1.48, 6.224, 10.672], [6.31, 6.959, 6.431], [0.009, 4.572, 2.985], [10.109, 4.047, 9.839], [3.197, 3.773, 3.302], [8.765, 9.893, 2.134], [7.994, 0.705, 4.108], [2.98, 8.93, 5.105], [8.159, 4.472, 3.383], [8.619, 6.581, 8.599], [7.427, 4.2, 0.478], [7.004, 7.252, 0.377], [8.24, 2.166, 1.926], [4.622, 9.452, 10.215], [10.244, 7.797, 6.522], [6.067, 2.178, 5.462], [5.391, 6.618, 9.116], [4.106, 6.754, 0.496]], "Zr": [[9.396, 4.107, 1.457], [5.886, 5.571, 0.266], [1.404, 7.815, 1.266], [10.191, 0.583, 1.775], [4.95, 5.447, 7.134], [3.872, 3.145, 9.101], [1.839, 5.249, 3.819], [0.485, 2.261, 9.767], [4.752, 8.473, 5.992], [7.174, 9.632, 3.572], [3.099, 6.936, 9.397], [2.653, 0.502, 7.435], [5.788, 0.61, 6.713], [8.346, 7.841, 7.066], [10.388, 6.071, 9.529], [9.841, 4.584, 4.993], [4.526, 7.677, 2.319], [6.535, 2.353, 0.74], [3.545, 2.646, 1.615], [6.759, 6.072, 4.177], [7.391, 2.565, 3.904], [1.627, 4.54, 7.051], [4.299, 2.962, 4.876], [6.185, 8.5, 9.667], [8.355, 0.167, 9.022], [2.036, 10.704, 4.218], [3.172, 10.433, 0.506], [8.743, 8.052, 1.069], [0.515, 9.655, 9.411], [9.81, 7.871, 4.301], [1.532, 7.795, 6.261]]}}, "structure_relaxed_by_dft": {"cubic_cell_side_angstrom": 10.717, "positions_angstrom": {"La": [[8.288, 3.431, 7.98], [9.694, 0.471, 5.823]], "O": [[4.234, 10.022, 7.211], [10.49, 7.725, 2.355], [3.654, 7.423, 7.368], [7.795, 9.507, 10.481], [4.852, 3.734, 0.207], [3.004, 9.09, 2.002], [10.275, 4.614, 7.087], [1.57, 9.415, 7.614], [5.572, 2.589, 2.793], [3.279, 5.045, 8.592], [4.66, 1.254, 0.525], [1.246, 6.503, 8.065], [9.458, 5.942, 0.712], [1.107, 3.791, 5.211], [2.201, 8.666, 10.156], [7.972, 7.546, 3.07], [0.594, 9.183, 4.673], [3.621, 1.138, 5.289], [1.917, 0.514, 9.497], [8.551, 6.199, 5.325], [7.612, 0.996, 7.267], [5.777, 9.237, 2.057], [5.853, 10.063, 5.182], [1.878, 2.739, 8.145], [10.662, 2.463, 1.068], [1.293, 0.737, 5.936], [9.542, 9.587, 8.065], [5.838, 4.096, 8.28], [7.387, 1.836, 9.786], [2.787, 0.975, 2.365], [2.662, 5.898, 5.657], [8.35, 9.012, 5.255], [3.701, 3.711, 6.622], [0.245, 0.775, 3.543], [4.425, 1.548, 8.096], [2.558, 6.718, 2.672], [10.327, 8.051, 10.361], [8.802, 2.873, 5.47], [9.995, 0.451, 10.273], [5.566, 4.769, 5.141], [6.846, 9.226, 7.989], [5.695, 5.882, 2.332], [0.425, 6.386, 4.775], [0.885, 10.032, 1.047], [9.914, 1.724, 8.173], [5.516, 7.713, 4.165], [2.416, 2.895, 10.669], [1.535, 6.224, 10.656], [6.3, 6.954, 6.44], [0.012, 4.551, 2.981], [10.076, 4.011, 9.8], [3.203, 3.801, 3.282], [8.765, 9.792, 2.219], [7.932, 0.637, 4.096], [3.028, 8.868, 5.008], [8.145, 4.433, 3.381], [8.651, 6.5, 8.553], [7.391, 4.199, 0.541], [7.076, 7.158, 0.33], [8.227, 2.101, 1.917], [4.556, 9.56, 10.085], [10.231, 7.796, 6.492], [6.07, 2.259, 5.487], [5.341, 6.622, 9.106], [4.175, 6.938, 0.492]], "Zr": [[9.373, 4.083, 1.462], [5.857, 5.576, 0.303], [1.419, 7.829, 1.265], [10.106, 0.568, 1.784], [4.944, 5.465, 7.14], [3.863, 3.168, 9.069], [1.825, 5.241, 3.788], [0.473, 2.241, 9.758], [4.775, 8.49, 5.999], [7.083, 9.516, 3.568], [3.105, 6.968, 9.368], [2.613, 0.531, 7.417], [5.733, 0.671, 6.698], [8.335, 7.833, 7.092], [10.397, 6.032, 9.51], [9.841, 4.552, 4.985], [4.481, 7.694, 2.388], [6.51, 2.338, 0.746], [3.532, 2.668, 1.615], [6.791, 6.057, 4.175], [7.388, 2.503, 3.901], [1.645, 4.525, 7.02], [4.294, 3.008, 4.866], [6.129, 8.513, 9.763], [8.306, 0.152, 9.029], [2.049, 10.69, 4.174], [3.144, 10.455, 0.487], [8.755, 7.998, 1.081], [0.489, 9.628, 9.391], [9.802, 7.853, 4.298], [1.546, 7.785, 6.238]]}}, "run_times": ["melt and quench on the learned potential PET-MAD-S 1.6 (with VASP's single points, to correct its pressure), 6 runs (98 to 103 atoms): 3,134 to 9,835 s each on 4 vCPUs (AMD EPYC, Intel Xeon).", "r²SCAN+rVV10 relaxation in VASP, 6 runs (98 to 103 atoms): 296 to 1,235 s each on 16 vCPUs (AMD EPYC, Intel Xeon).", "r²SCAN response to a field in VASP, 4 runs (98 to 103 atoms): 1,962 to 3,588 s each on 16 vCPUs (AMD EPYC, Intel Xeon).", "r²SCAN+rVV10 force constants in VASP, 4 runs (98 to 103 atoms): 579 to 871 s each on 16 vCPUs (AMD EPYC).", "r²SCAN+rVV10 elastic constants in VASP, with no result: 964 s on 16 vCPUs (AMD EPYC).", "HSE06 levels in VASP, 4 runs (98 to 103 atoms): 255 to 598 s each on 16 vCPUs (AMD EPYC).", "r²SCAN optical spectrum in VASP, 4 runs (98 to 103 atoms): 699 to 2,166 s each on 16 vCPUs (AMD EPYC, Intel Xeon).", "r²SCAN+rVV10 elastic constants in VASP, 5 runs (98 to 100 atoms): 1,048 to 1,892 s each on 16 vCPUs (AMD EPYC)."]}